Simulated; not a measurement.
{"formula": "GaAlAs2", "space_group": "P-4m2", "property": "a dopant's or impurity's charge states, levels and formation energy", "of": {"defect": "interstitial H"}, "series": ["Guests between the atoms in GaAlAs2 (P-4m2)", "H between the atoms in different crystals"], "results": {"r²SCAN": {"method": {"name": "r²SCAN supercell at one k-point, searched from several starting structures in PBEsol, corrected for its size, and set against HSE06's band edges, with the energies of the states that are stable or nearly so from a larger supercell of 96 atoms at four k-points", "program": "VASP 6.6.1 for the supercells and the alignment of the band edges, and our DFT code for the host's permittivities, gap in HSE06 and competing phases, with our own scripts for the search, the relaxations and the size correction", "known_error": "As it's run here, 10 levels of interstitial hydrogen were 0.07 eV from measured ones on average, or 25% of their mean depth, and mostly too deep. The tests of the method as it's run here weren't blind: the calculation, and our rules for which values count, were refined after results on those cases had been seen, though nothing was fitted to them. With earlier builds and no larger supercell, a blind test passed our mark on hydrogen in eight semiconductors, whose depths were 0.07 eV from measured ones on average (17% of the mean depth). Formation energies were checked only for 8 interstitial 3d metals in Si, and were 0.43 eV (16%) from measured ones on average, and mostly too low.", "formation_energies": "They are VASP's, all raised by 0.01 eV, which is our DFT code's difference from it on single points at a charge of −1, each with its own elements. That is because VASP's PAW files here are lighter."}, "values": {"host_band_gap_in_HSE06_eV": 1.85, "stable_charges": [1, -1], "transition_levels": [{"charges": "+1/-1", "above_valence_band_eV": 0.88, "below_conduction_band_eV": 0.97}], "formation_energy_with_fermi_level_at_valence_band_top_eV": {"+1": 1.23, "-1": 2.98}, "formation_energy_with_fermi_level_in_mid_gap_eV": 2.06, "growth_for_these_energies": {"favours_the_defect": "most", "chemical_potentials_from_elements_at_0_K_eV": {"H": -0.71}, "in_equilibrium_with": ["H₂ gas at 1000 K and 1 bar"]}}, "bader_charges": {"method": "Bader's partition of r²SCAN's density in our DFT code, on VASP's structures and spins, in units of e. They are usually much smaller than formal charges.", "by_the_cell's_charge": {"+1": {"guest": -0.31, "nearest_neighbours": [{"element": "Ga", "count": 1, "mean_charge": 0.79, "in_the_perfect_crystal": 0.78}, {"element": "As", "count": 1, "mean_charge": -0.86, "in_the_perfect_crystal": -1.45}]}, "−1": {"guest": -0.81, "nearest_neighbours": [{"element": "Al", "count": 2, "mean_charge": 2.15, "in_the_perfect_crystal": 2.11}]}}}, "second_code": {"method": "Our DFT code repeated the stable states in r²SCAN as single points on VASP's structures and spins, with its own PAW files and its own energies of the elements. It then searched each for a lower electronic state, with the spin free and the atoms held. The structures, the band edges, any change in a larger supercell and any hydrogen-like estimate are taken from the first calculation, so those aren't checked.", "levels_above_valence_band": {"(+1/−1)": {"VASP_eV": 0.88, "dft_eV": 0.88, "difference_as_percent_of_the_gap": 0.3}}, "formation_energy_from_the_elements_in_mid_gap": {"VASP_eV": 1.34, "dft_eV": 1.35, "difference_as_percent": 1.0}, "search_by_charge": {"+1": "It found no state more than 0.05 eV lower.", "−1": "It found no state more than 0.05 eV lower."}}}, "HSE06": {"method": {"name": "HSE06 supercell at one k-point, with the atoms relaxed from where r²SCAN left them after a search in PBEsol, and corrected for its size, with r²SCAN's changes of energy in a larger supercell of 96 atoms at four k-points", "program": "Our DFT code, after the semilocal runs in VASP 6.6.1, with our own scripts for the search, the relaxations and the size correction", "known_error": "As it's run here, 10 levels of interstitial hydrogen were 0.06 eV from measured ones on average, or 23% of their mean depth. The tests of the method as it's run here weren't blind: the calculation, and our rules for which values count, were refined after results on those cases had been seen, though nothing was fitted to them. With an earlier build of VASP, no larger supercell and the atoms held, a blind test passed our mark on hydrogen in eight semiconductors, whose depths were 0.09 eV from measured ones on average (20% of the mean depth)."}, "values": {"host_band_gap_eV": 1.85, "stable_charges": [1, -1], "transition_levels": [{"charges": "+1/-1", "above_valence_band_eV": 0.9, "below_conduction_band_eV": 0.94}]}}, "DD-RSH-CAM": {"method": {"name": "DD-RSH-CAM supercell at one k-point, with the atoms relaxed from where r²SCAN left them after a search in PBEsol, and corrected for its size, with r²SCAN's changes of energy in a larger supercell of 96 atoms at four k-points", "program": "Our DFT code, after the semilocal runs in VASP 6.6.1, with our own scripts for the search, the relaxations and the size correction", "known_error": "As it's run here, 10 levels of interstitial hydrogen were 0.18 eV from measured ones on average, or 67% of their mean depth, and mostly too deep. We count that as a miss. The tests of the method as it's run here weren't blind: the calculation, and our rules for which values count, were refined after results on those cases had been seen, though nothing was fitted to them. With an earlier build of VASP, no larger supercell and the atoms held, a blind test passed our mark on hydrogen in eight semiconductors, whose depths were 0.13 eV from measured ones on average (29% of the mean depth)."}, "values": {"host_band_gap_eV": 2.01, "stable_charges": [1, -1], "transition_levels": [{"charges": "+1/-1", "above_valence_band_eV": 0.93, "below_conduction_band_eV": 1.08}]}}}, "agreement": "The functionals r²SCAN, HSE06 and DD-RSH-CAM agree that this defect can turn positive (a donor level) or negative (an acceptor level), and that it is stable at a charge of +1 and −1. A level counts here however deep it is, and needn't dope the crystal. The one level that can be compared is (+1/−1): r²SCAN, HSE06 and DD-RSH-CAM put it 48%, 49% and 46% of the way up their gaps, and differ by 3% of the gap. These results aren't independent: the hybrids start from r²SCAN's structures and spins, or from each other's, and try no other charge, and r²SCAN takes HSE06's band edges.", "formation_energy_from_the_elements_in_mid_gap": {"about": "The guest comes from its element at 0 K, and any atom that it replaces returns to its own, so no compound limits their chemical potentials. The Fermi level is in the middle of HSE06's gap, and each method has its own lowest charge there. The elements have r²SCAN's structures and magnetic orders in each method, but for weak moments and moves worth under 0.05 eV, and any change that r²SCAN found in a larger supercell is added in each. Unless it's noted otherwise, the r²SCAN and rev-vdW-DF2 values are VASP's, shifted by our DFT code's difference from it on single points in r²SCAN. The HSE06 value comes from the same code and supercells as its levels, with no dispersion forces. The rev-vdW-DF2 value comes from single points in VASP on r²SCAN's structures and spins, at each charge within 0.5 eV of the lowest in r²SCAN. HSE06's and rev-vdW-DF2's formation energies haven't been checked against measurements.", "r²SCAN": {"program": "VASP, shifted towards our DFT code", "charge": -1, "energy_eV": 1.35}, "HSE06": {"program": "our DFT code", "charge": -1, "energy_eV": 1.39, "by_charge_with_fermi_level_at_valence_band_top_eV": {"+1": 0.51, "−1": 2.32}}, "rev-vdW-DF2": {"program": "VASP, shifted towards our DFT code", "charge": -1, "energy_eV": 1.2}, "agreement": {"on_the_sign": "they agree", "spread_eV": 0.19, "spread_as_percent_of_the_mean_size": 14}}, "explaining_quantities": {"about": "These are for the first supercell, and the charges that came out stable, except those whose energy is only an estimate. Each functional relaxes from the last one's structure, and stops once it's predicted to gain under 8 meV more (16 in r²SCAN, after its first step), so distances may be a few hundredths of an Å off its own minimum, or still the last one's. One k-point can split bonds that should be equal, by as much as 6% for a soft centre in a narrow gap, and so a splitting of that size doesn't show a real distortion. A guest's move off its site may be false too. Orbitals are Kohn–Sham ones at the supercell's one k-point, which misses the band edges, and count from that functional's own valence-band top with no correction for the cell's charge, so they aren't transition levels. The nearest atoms needn't all be bonded.", "host_band_edges_on_r²SCAN's_structure_with_the_mean_potentials_aligned": {"r²SCAN": {"valence_band_top_eV": 0.0, "conduction_band_bottom_eV": 1.45}, "HSE06": {"valence_band_top_eV": -0.2, "conduction_band_bottom_eV": 1.65}}, "host_static_permittivity_in_r²SCAN_principal_values": [11.8, 11.8, 11.8], "r²SCAN": {"moments_and_shares": "within VASP's atomic spheres", "by_charge": {"+1": {"nearest_atoms_Å": {"As": [1.55, 3.04], "Ga": [1.84], "Al": [3.08]}, "largest_move_of_a_host_atom_Å": 0.52, "the_cell's_moment_μB": 0, "highest_filled_orbital": {"eV": -0.23, "percent_on_the_guest": 0}, "lowest_empty_orbital": {"eV": 1.55, "percent_on_the_guest": 4}}, "-1": {"nearest_atoms_Å": {"Al": [1.79, 1.85], "As": [2.69], "Ga": [2.73]}, "largest_move_of_a_host_atom_Å": 0.47, "the_cell's_moment_μB": 0, "highest_filled_orbital": {"eV": -0.11, "percent_on_the_guest": 0}, "lowest_empty_orbital": {"eV": 2.14, "percent_on_the_guest": 0}}}}, "HSE06": {"moments_and_shares": "Hirshfeld's and Voronoi's, in our DFT code", "by_charge": {"+1": {"nearest_atoms_Å": {"As": [1.51, 3.07], "Ga": [1.89], "Al": [3.06]}, "largest_move_of_a_host_atom_Å": 0.54, "the_cell's_moment_μB": 0, "highest_filled_orbital": {"eV": -0.27, "percent_on_the_guest": 0}, "lowest_empty_orbital": {"eV": 2.02, "percent_on_the_guest": 11}}, "-1": {"nearest_atoms_Å": {"Al": [1.82, 1.86], "Ga": [2.69, 2.7]}, "largest_move_of_a_host_atom_Å": 0.48, "the_cell's_moment_μB": 0, "highest_filled_orbital": {"eV": -0.15, "percent_on_the_guest": 0}, "lowest_empty_orbital": {"eV": 2.5, "percent_on_the_guest": 1}}}}, "DD-RSH-CAM": {"moments_and_shares": "Hirshfeld's and Voronoi's, in our DFT code", "by_charge": {"+1": {"nearest_atoms_Å": {"As": [1.53, 3.07], "Ga": [1.88], "Al": [3.06]}, "largest_move_of_a_host_atom_Å": 0.55, "the_cell's_moment_μB": 0, "highest_filled_orbital": {"eV": -0.27, "percent_on_the_guest": 0}, "lowest_empty_orbital": {"eV": 2.09, "percent_on_the_guest": 11}}, "-1": {"nearest_atoms_Å": {"Al": [1.81, 1.86], "Ga": [2.68, 2.7]}, "largest_move_of_a_host_atom_Å": 0.48, "the_cell's_moment_μB": 0, "highest_filled_orbital": {"eV": -0.14, "percent_on_the_guest": 0}, "lowest_empty_orbital": {"eV": 2.58, "percent_on_the_guest": 1}}}}}, "structure": {"host": {"relaxed_in": "r²SCAN", "relaxed_by": "our DFT code", "cell": {"a": 4.014, "c": 5.669}, "sites": [["Ga", "1a", 0, 0, 0], ["Al", "1c", 0.5, 0.5, 0.5], ["As", "2g", 0, 0.5, 0.2507]], "starting_structure": "an ordered model of a disordered alloy, made by putting other elements into a structure from the Materials Project or the Crystallography Open Database and relaxing it with the learned potential PET-OMat"}, "defect_in_r²SCAN": {"supercell_vectors_Å": [[-4.014, -8.028, -5.669], [4.014, -8.028, 5.669], [-8.028, 4.014, 5.669]], "the_16_nearest_atoms_from_the_guest_by_charge_Å": {"+1": [["As", 0.2, -1.2, 0.95], ["Ga", 0.24, 1.55, -0.97], ["As", -1.83, 1.15, -2.14], ["Al", -1.87, -0.93, 2.27], ["Ga", 0.22, -3.02, -0.71], ["As", 0.23, 3.19, 0.78], ["Al", 2.31, -0.87, 2.21], ["As", 2.3, 1.14, -2.13], ["As", -3.78, -0.89, 0.75], ["As", -1.79, -2.89, -2.09], ["Ga", -3.8, 1.13, -0.64], ["Al", -1.76, -0.9, -3.51], ["As", -1.78, 1.12, 3.58], ["Al", -1.8, 3.12, 2.18], ["As", 2.24, -2.89, -2.09], ["Al", 2.22, -0.9, -3.51]], "-1": [["Al", -1.58, -0.01, -0.84], ["Al", 1.63, 0.0, -0.88], ["As", 0.0, -0.01, -2.69], ["Ga", 0.01, 2.04, 1.81], ["Ga", 0.01, -2.07, 1.81], ["As", 2.01, 2.06, 0.38], ["As", -2.01, 2.05, 0.43], ["As", 2.01, -2.08, 0.38], ["As", -2.0, -2.09, 0.4], ["As", 0.02, -0.01, 3.19], ["Ga", 0.0, 2.02, -3.99], ["Ga", -0.01, -2.06, -3.98], ["As", -3.83, -0.03, -2.34], ["As", 3.86, -0.01, -2.34], ["Al", -1.98, 4.01, -1.02], ["Al", 2.03, 4.01, -1.08]]}}}, "notes": {"on all the methods": ["Charges from +1 to −1 were calculated, in a supercell of 48 atoms whose images lie 10.6 Å apart. There, at one mean-value k-point, away from Γ, VASP relaxed 42 defect structures with PBEsol, and then, with r²SCAN, the best at each charge that the defect held. A relaxation stops, often at its first step in the second functional, once it is predicted to gain under 4 meV more in the first or 8 meV in the second (16 after its first step), and that gain is counted. One that runs out of steps may have up to 50 meV left. The size correction (after Kumagai and Oba) uses a static permittivity of 11.8. Of the structures in PBEsol, 24 began from random places, at charges of +1 and −1. Where PBEsol left other forms near the best there, the lowest few were relaxed in r²SCAN too. Last, two in PBEsol began from the best structure of a nearby charge. That stage, with its finds carried to nearby charges, lowered the first supercell's own state by 0.14 eV at +1 and 0.32 eV at 0.", "Only its likeliest places and some random ones were calculated, so a lower one may have been missed.", "Only the nearest neighbours are listed, so longer bonds may be left out.", "Every value leaves out spin–orbit coupling, which in r²SCAN narrows the host's gap by 0.10 eV (7%).", "The host was relaxed with its symmetry kept. On a coarser k-mesh that both codes took, VASP's gap with the supercell's PAW files differs from our DFT code's in HSE06 by −0.003 eV (−0.2%), and in DD-RSH-CAM by −0.003 eV (−0.2%).", "DD-RSH-CAM's share of exact exchange comes from the electronic permittivity in r²SCAN, and wasn't made self-consistent. Fitted to the screening in the random-phase approximation on r²SCAN's bands, its inverse range is 1.20 Å⁻¹.", "The search can still miss a lower structure. In 91 settled defects of a random sample, twelve further random starting structures at each charge that they held lowered the least energy at some Fermi level by over 0.1 eV in 11, in r²SCAN's first supercell. The median of those falls was 0.4 eV (17% of the gap), and the largest 1.9 eV. Counting unstable charges too, 27 of 424 states fell by over 0.1 eV. This record's values include no such further random structures.", "At a charge of +1 and 0, the stage with random starts replaced the search's earlier state, for a gain of under 0.5 eV. That earlier state didn't go on to any larger supercell or hybrid, where it could be the lower. ", "To scale any error here, 0.1 eV is 5.4% of this crystal's gap in HSE06. The tests and other runs of ours that the methods' notes cite mostly used earlier builds of the programs."], "on r²SCAN": ["Aligned by the mean electrostatic potential, HSE06's valence-band top lies 0.20 eV below r²SCAN's, and its conduction-band bottom 0.19 eV above r²SCAN's, whose gap is 1.45 eV with the supercell's settings. Unless it is said below, a deep level stays put while those edges move, so its depth changes by that edge's shift.", "With r²SCAN, VASP also relaxed the states that are stable or nearly so in a larger supercell, of 96 atoms whose images lie 13.9 Å apart, and corrected them likewise. That changed their energies by +0.01 eV at +1, +0.03 eV at 0 and +0.02 eV at −1. In that cell they and the perfect crystal were last relaxed with four k-points in place of one, which by itself changed their energies by up to 0.07 eV. The results include those changes, while the structures are the first cell's. Any other charge takes the change of the nearest one that was repeated. Counting from the valence-band top, the first cell alone gave (+1/−1) at 0.87 eV.", "The level (+1/−1) takes more than one electron at once (negative U), and there the charge 0 lies 0.54 eV higher with its hole self-trapped (and its self-interaction taken out).", "At a charge of +1, it has 1 As at 1.55 Å and 1 Ga at 1.84 Å. At a charge of −1, it has 2 Al at 1.79 to 1.85 Å.", "These further numbers aren't settled. The distortion that traps the hole costs 0.70 eV, so that its light would peak at 0.80 eV.", "With the Fermi level at the valence-band top, the formation energy is 2.64 eV at a charge of 0. By these runs that charge is never stable.", "H₂ is taken as no richer than at 1000 K and 1 bar, and all else is at 0 K.", "The chemical potentials rest on energies at 0 K in r²SCAN, by our DFT code, of the elements, the host and any competing phases, each relaxed within its symmetry and searched for lower magnetic states in small cells. Those phases were picked from lists of known and predicted crystals by earlier calculations and learned potentials' estimates, so one may have been missed. Unmeasured cells that seem to be only the host with a little of the guest weren't counted."], "on HSE06": ["Our DFT code then relaxed the perfect cell and four of the defect's structures in HSE06, on the same lattice. The perfect cell's atoms hardly moved. The valence-band top and the gap of 1.85 eV are HSE06's by our DFT code for the crystal's own cell, whose atoms were relaxed likewise, but on a k-mesh and with its symmetry kept. That hardly changed the gap.", "At each structure's end our DFT code searched for a lower electronic state, with the net spin free. The atoms were held in that search, so it can miss a state that is lower only once they have moved. For the states that count it found none more than 0.03 eV lower.", "With r²SCAN, VASP also relaxed the states that are stable or nearly so in a larger supercell, of 96 atoms whose images lie 13.9 Å apart, and corrected them likewise. That changed their energies by +0.01 eV at +1, +0.03 eV at 0 and +0.02 eV at −1. In that cell they and the perfect crystal were last relaxed with four k-points in place of one, which by itself changed their energies by up to 0.07 eV. HSE06 wasn't run in that cell, and its energies at those charges are given the same changes. Any other charge takes the change of the nearest one that was repeated.", "As the Fermi level rises through the gap, the defect's charge goes from +1 to −1. (+1/−1) lies 0.90 eV above the valence-band top and 0.94 eV below the conduction-band bottom. It takes more than one electron at once (negative U), and there the charge 0 lies 0.62 eV higher.", "Counting from the valence-band top, the study from r²SCAN's energies, in the same gap, has (+1/−1) at 0.88 eV.", "At a charge of +1, it has 1 As at 1.51 Å. At a charge of −1, it has 2 Al at 1.82 to 1.86 Å.", "The defect's own relaxation in HSE06 gained 0.01 eV at +1, 0.01 eV at 0 and 0.01 eV at −1.", "From H₂ gas at 1000 K and 1 bar, whatever else that would form, H⁺ costs 1.22 eV with the Fermi level at the valence-band top."], "on DD-RSH-CAM": ["Our DFT code then relaxed the perfect cell and four of the defect's structures in DD-RSH-CAM, on the same lattice. The perfect cell's atoms moved by up to 0.01 Å, which gained 0.01 eV, and the defect's structures were given the same moves beforehand. The valence-band top and the gap of 2.01 eV are DD-RSH-CAM's by our DFT code for the crystal's own cell, whose atoms were relaxed likewise, but on a k-mesh and with its symmetry kept. That narrowed the gap by 0.01 eV. DD-RSH-CAM's share of exact exchange falls from 100% at short range to 10% at long range, which is the inverse of the crystal's electronic permittivity, and is half way between at 0.4 Å.", "At each structure's end our DFT code searched for a lower electronic state, with the net spin free. The atoms were held in that search, so it can miss a state that is lower only once they have moved. For the states that count it found none more than 0.03 eV lower.", "With r²SCAN, VASP also relaxed the states that are stable or nearly so in a larger supercell, of 96 atoms whose images lie 13.9 Å apart, and corrected them likewise. That changed their energies by +0.01 eV at +1, +0.03 eV at 0 and +0.02 eV at −1. In that cell they and the perfect crystal were last relaxed with four k-points in place of one, which by itself changed their energies by up to 0.07 eV. DD-RSH-CAM wasn't run in that cell, and its energies at those charges are given the same changes. Any other charge takes the change of the nearest one that was repeated.", "As the Fermi level rises through the gap, the defect's charge goes from +1 to −1. (+1/−1) lies 0.93 eV above the valence-band top and 1.08 eV below the conduction-band bottom. It takes more than one electron at once (negative U), and there the charge 0 lies 0.61 eV higher.", "Counting from the valence-band top, the study from r²SCAN's energies, in HSE06's gap of 1.8 eV, has (+1/−1) at 0.88 eV. That puts (+1/−1) 0.97 eV below HSE06's conduction-band bottom.", "At a charge of +1, it has 1 As at 1.53 Å. At a charge of −1, it has 2 Al at 1.81 to 1.86 Å.", "The defect's own relaxation in DD-RSH-CAM gained 0.01 eV at +1, 0.02 eV at 0 and 0.02 eV at −1.", "From H₂ gas at 1000 K and 1 bar, whatever else that would form, H⁺ costs 1.21 eV with the Fermi level at the valence-band top."]}, "run_times": ["HSE06 single point, with a search for lower states, in our DFT code (48 atoms): 305 s on 8 vCPUs (AMD EPYC).", "HSE06 relaxation, with a search for lower states, in our DFT code, 5 runs (48 to 49 atoms): 175 to 1,036 s each on 8 vCPUs (AMD EPYC, Intel Xeon).", "HSE06 band edges of the host in our DFT code, 2 runs (4 atoms): 15 to 25 s each on 16 vCPUs (Intel Xeon).", "HSE06 relaxation of the host's own cell in our DFT code (4 atoms): 9 s on 8 vCPUs (AMD EPYC).", "DD-RSH-CAM single point, with a search for lower states, in our DFT code (48 atoms): 316 s on 8 vCPUs (AMD EPYC).", "DD-RSH-CAM relaxation, with a search for lower states, in our DFT code, 5 runs (48 to 49 atoms): 220 to 1,852 s each on 8 vCPUs (AMD EPYC, Intel Xeon).", "DD-RSH-CAM band edges of the host in our DFT code, 2 runs (4 atoms): 16 to 31 s each on 16 vCPUs (AMD EPYC, Intel Xeon).", "DD-RSH-CAM relaxation of the host's own cell in our DFT code (4 atoms): 11 s on 8 vCPUs (AMD EPYC).", "HSE06 single point of a reference in our DFT code (2 atoms): 5 s on 8 vCPUs (AMD EPYC).", "DD-RSH-CAM single point of a reference in our DFT code (2 atoms): 7 s on 8 vCPUs (AMD EPYC).", "r²SCAN single point, with a search for lower states, in our DFT code, 3 runs (48 to 49 atoms): 41 to 46 s each on 8 vCPUs (AMD EPYC).", "r²SCAN single point of a reference in our DFT code (2 atoms): 4 s on 8 vCPUs (AMD EPYC)."]}